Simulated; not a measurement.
{"formula": "LiRhZrO4", "space_group": "Imma", "property": "spin–orbit splittings at the band edges", "method": {"name": "r²SCAN with spin–orbit coupling", "program": "dft", "known_error": "In our tests on 11 semiconductors with no atom heavier than tellurium, r²SCAN's split-off energies were typically 5% under the measured ones (in Carrier and Wei, arXiv:cond-mat/0403409), while its gaps are usually too narrow, and its spin splittings have had only one test against measurement (Sakano et al., arXiv:1205.3005)."}, "notes": ["The bands, and so the gap, were made self-consistent with spin–orbit coupling, with no atom moved.", "The crystal has an inversion, which with time reversal keeps every level twofold, so no band's spins are split.", "Coordinates of k are in the reciprocal axes of the conventional cell.", "The remaining notes are on the crystal's structure and ground state.", "In our tests on compounds of Rh, Ir, Pd, Pt or Au with oxygen or a halogen, the gap in r²SCAN was typically 30 to 50% narrower than HSE06's, which may itself be too wide."], "values": {"r²SCAN_gap_without_the_coupling_eV": 1.55, "r²SCAN_gap_with_the_coupling_eV": 1.56, "valence_top_at": "zone-boundary point k = (0, 0, 1)", "conduction_bottom_at": "zone-boundary point k = (0, 0, 1)", "valence_spin_splitting_meV": 0, "valence_spin_splitting_coefficient_α_eV_Å": 0, "conduction_spin_splitting_meV": 0, "conduction_spin_splitting_coefficient_α_eV_Å": 0}, "structure": {"cell": {"a": 6.129, "b": 6.4, "c": 8.316}, "sites": [["Li", "4e", 0, 0.25, 0.6156], ["Rh", "4c", 0.25, 0.25, 0.25], ["Zr", "4a", 0, 0, 0], ["O", "8h", 0, 0.0326, 0.2524], ["O", "8i", 0.2242, 0.25, 1.0002]], "relaxed_in": "r²SCAN", "starting_structure": "a calculated one from the Alexandria database"}, "ground_state": {"method": "r²SCAN", "program": "dft", "energy_above_hull_meV_per_atom": 69, "magnetic_order": "none"}, "notes_on_the_results": {"notes": ["Without the coupling, neither edge is a threefold level that lies clear of the other bands, so no split-off energy is given."]}, "run_times": {"this_property": ["r²SCAN+SOC single point with band energies (14 atoms, 4×4×4 k-mesh, with a search for the band edges over many further k-points): 14 s on 16 vCPUs (Intel Xeon)."]}}